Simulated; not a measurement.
{"formula": "ThRhP", "space_group": "P6_3/mmc", "property": "plasma frequency and Fermi velocity", "method": {"name": "r²SCAN", "program": "The DFT code and BoltzTraP2 26.3.1", "known_error": "In our tests on 28 metals, its plasma frequencies missed the measured ones by 13% in the median and were mostly too high, most of all in the magnets Fe and FeSn, at 1.7 and 2.6 times the measured."}, "notes": ["BoltzTraP2 interpolated the bands from 6534 irreducible k-points. The sums over the Fermi surface are at 300 K, without spin–orbit coupling. The plasma frequency is Drude's, unscreened. All electrons are taken to have one mean free path λ, which isn't calculated. Correlations that make electrons heavier are left out."], "structure": {"cell": {"a": 4.184, "c": 7.792}, "sites": [["Th", "2a", 0, 0, 0], ["Rh", "2c", "1/3", "2/3", 0.25], ["P", "2d", "1/3", "2/3", 0.75]], "relaxed_in": "r²SCAN", "starting_structure": "a calculated one from the Alexandria database"}, "values": {"plasma_frequency_eV": 2.55, "rms_fermi_velocity_1e5_m_per_s": 3.99, "resistivity_times_mean_free_path_1e-16_ohm_m2": 32.9, "lowest_plasma_frequency_eV": 1.77, "highest_plasma_frequency_eV": 2.86, "resistivity_times_mean_free_path_along_best_axis_1e-16_ohm_m2": 27.6, "resistivity_times_mean_free_path_along_worst_axis_1e-16_ohm_m2": 53.2}, "ground_state": {"method": "r²SCAN", "program": "dft", "energy_above_hull_meV_per_atom": 0, "magnetic_order": "none"}, "notes_on_the_results": {"notes": ["The plasma frequency is 2.86 eV in the ab plane and 1.77 along c, with a root mean square of 2.55. On their own k-mesh, these sums have 0.31 states per eV and atom at the Fermi level.", "The resistivity times λ is 27.6 × 10⁻¹⁶ Ω m² in the ab plane and 53.2 along c, with a harmonic mean of 32.9."]}, "run_times": {"this_property": ["r²SCAN single point with band energies, 2 runs (6 atoms, 500 k-points): 12 s (bands at 64 k-points) and 13 s (bands at 150 k-points) on 4 vCPUs (Intel Xeon).", "r²SCAN single point with band energies, 13 runs (6 atoms, 500 k-points): from 6 s (bands at 320 k-points) to 27 s (bands at 1,196 k-points) on 16 vCPUs, summing to 3.2 min.", "BoltzTraP2, band interpolation and Boltzmann transport, 5 runs (6 atoms, 6 bands): from 6 s (64 irreducible k-points) to 45 s (2,392 irreducible k-points) on 4 vCPUs (AMD EPYC), summing to 75 s.", "BoltzTraP2, band interpolation and Boltzmann transport (6 atoms, 6 bands, 6,534 irreducible k-points): 5.5 min on 32 vCPUs (Intel Xeon).", "Together these used 3.9 vCPU-hours."]}}